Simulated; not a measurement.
{"formula": "Y4CuZn3", "space_group": "P4/mmm", "property": "optical response and colour of a metal", "method": {"name": "r²SCAN", "program": "dft", "known_error": "In our tests on 21 metals, its reflectance near 633 nm missed the measured one by 4 percentage points in the median, but by 19 to 28 in copper, TiN and AuAl₂, and in an earlier test by 38 in VN."}, "notes": ["The spectrum is that of independent particles, without local fields or spin–orbit coupling. The free electrons' damping isn't calculated, but taken as 0.1 eV. The transitions between bands are smeared by 0.1 eV, and their lifetimes, which would smooth peaks and dips, are left out.", "A reflectance is a flat surface's at normal incidence, and the colour is that of its mirror reflection in daylight. They and ε are means over polarisations. The film is free-standing and has that mean ε, and the sunlight is AM1.5G. The sphere is far smaller than the wavelength, and a value for a range is a mean over photon energy. The dip is the lowest clear local minimum from 390 to 750 nm, and its place is only rough.", "The lowest plasmon is taken as the first energy at which ε₁ rises through zero with an ε₂ under 2, or under 5 if that zero is sharp. The strongest peak of energy loss can lie far higher. Over 8 eV ε₁ often grazes zero, so the plasmon can be many eV wide, and another zero could have counted. Its energy hasn't been tested against measurement."], "structure": {"cell": {"a": 3.529, "c": 14.234}, "sites": [["Y", "2g", 0, 0, 0.1199], ["Y", "2g", 0, 0, 0.3736], ["Cu", "1c", 0.5, 0.5, 0], ["Zn", "1d", 0.5, 0.5, 0.5], ["Zn", "2h", 0.5, 0.5, 0.2483]], "relaxed_in": "r²SCAN", "starting_structure": "a calculated one from the Alexandria database"}, "values": {"unscreened_plasma_energy_of_free_electrons_eV": 3.84, "least_unscreened_plasma_energy_over_polarisations_eV": 3.52, "polarisation_of_plasmon_and_onset": "across c", "lowest_plasmon_eV": 12.44, "interband_onset_eV": null, "reflectance_percent": {"450 nm": 45, "550 nm": 47, "633 nm": 48, "650 nm": 48}, "permittivity_at_633_nm": {"ε1": 1.0, "ε2": 15}, "dip_in_reflectance": {"wavelength_nm": 400, "reflectance_percent": 44}, "interband_ε2": {"0.5 eV": 38, "0.75 eV": 23, "1 eV": 19, "1.25 eV": 17, "1.5 eV": 16, "2 eV": 15, "3 eV": 12, "5 eV": 5.1}, "colour_CIELAB": {"L*": 74, "a*": 1, "b*": 2, "C*": 2}, "sunlight_absorbed_by_an_opaque_piece_percent": 47, "daylight_through_a_10_nm_film_percent": 31, "width_of_hyperbolic_range_eV": 0.0, "absorption_of_a_small_sphere_in_water_um2_per_um3": {"400 to 700 nm": 18, "700 to 1350 nm": 8.0}, "mean_interband_ε2_from_800_to_2500_nm": 21}, "ground_state": {"method": "r²SCAN", "program": "dft", "energy_above_hull_meV_per_atom": 7, "magnetic_order": "none"}, "notes_on_the_results": {"notes": ["The free electrons' plasma energy is 3.84 eV (4.0 across c and 3.5 along c). The plasmon is given for light polarised across c, where the crystal conducts best. That polarisation's ε₁ first rises through zero at 1.42 eV, but with an ε₂ of 16 that is too damped to count as a plasmon. The lowest zero that is sharp, or has little loss, is the plasmon at 12.44 eV.", "For light polarised across c, the ε₂ of the transitions between bands is already over 1 at 0.3 eV, the lowest energy that is looked at, so no onset is given. A clear window, in which it stays under 1 just above the plasmon, is looked for only where the plasmon lies under 5 eV.", "The absorption of a small sphere of it in water has no strong, clear peak between 0.5 and 5 eV, but rises to 104 μm² per μm³ by 5 eV. The sphere's plasmon needs ε₁ near −3.5 and a small ε₂.", "From 3.22 eV to 3.43 eV, ε₁ is negative for one polarisation and positive for another. But to count as hyperbolic it has to be larger in size than ε₂ in both, and no such range is 0.05 eV wide. Within that stretch it comes nearest at 3.37 eV, where ε is 0.91 + 13i across c and −0.79 + 12i along c."]}, "run_times": {"this_property": ["r²SCAN single point with independent-particle optics (8 atoms, 324 k-points, 162-point k-mesh for the optics, 123 bands, k·p interpolation between the k-points): 64 s on 4 vCPUs (AMD EPYC)."]}}